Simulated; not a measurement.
{"formula": "NiTa1.5Sb0.5O6", "space_group": "P4_2/mnm", "property": "random alloy", "of": {"alloy": "Ni(Ta1-xSbx)2O6", "x": 0.25}, "method": {"name": "r²SCAN+U (U = 2.4 eV on Ni) on a special quasirandom cell of 72 atoms, at 0 K and without the entropy of mixing; the gap is HSE06's without spin–orbit coupling, from that cell's highest filled level to its lowest empty one", "program": "The DFT code, and icet 4.0 for the arrangement", "known_error": "In our tests on 44 magnetic insulators of 3d metals, HSE06 missed the measured gap, mostly an edge of absorption, by 0.7 eV on average, and was usually too wide."}, "notes": ["The gap is that of one small arrangement, whose outermost levels may lie on a few atoms, so it can differ in a larger cell.", "In our tests two codes' mixing energies differed by up to 1.3 meV per atom, which here would be 0.03 eV in the interaction parameter.", "r²SCAN+U can choose the wrong magnetic order for an end member, or give one to a crystal that really has none.", "Spin–orbit coupling is left out, which may narrow the gap.", "The cell holds only 4 Sb atoms, so it is a rough stand-in for a random alloy.", "The distances are means over each shared site's 6 nearest atoms.", "Our list of phases has no other structure of this formula, so none was compared."], "values": {"band_gap_eV": 4.56, "mixing_energy_meV_per_atom": 5.1, "interaction_parameter_eV_per_shared_site": 0.122, "formation_energy_eV_per_atom": -2.496, "net_spin_moment_μB_per_atom": 0.0, "mean_sizes_of_spin_moments_in_atomic_spheres_μB": {"Ni": 1.71}, "density_g_per_cm3": 7.94, "volume_Å3_per_atom": 11.32, "volume_above_vegards_law_percent": 0.2, "mean_nearest_neighbour_distances_Å": {"Ta–O": 1.99, "Sb–O": 1.98}}, "structure": {"cell": {"a": 4.718, "c": 9.149}, "sites": [["Ni", "2a", 0, 0, 0], [{"Ta": 0.75, "Sb": 0.25}, "4e", 0, 0, 0.331], ["O", "4f", 0.3104, 0.3104, 0], ["O", "8j", 0.2981, 0.2981, 0.3256]], "relaxed_in": "r²SCAN+U", "starting_structure": "one between the relaxed NiTa2O6 and NiSb2O6, both begun in the structure of NiTa2O6, which is a measured one from the Crystallography Open Database"}, "ground_state": {"method": "r²SCAN+U", "program": "dft", "energy_above_hull_meV_per_atom": 5}, "notes_on_the_results": {"notes": ["The cell's spins were started in the antiferromagnetic order that was found for NiTa2O6. No other start was tried, so a lower state may exist, and a real alloy's spins may be disordered. The mixing energy is taken from each end member's own lowest state, which for NiSb2O6 is antiferromagnetic.", "The structure is the supercell's average, in NiTa2O6's symmetry, and the atoms lie up to 0.06 Å from its sites. A learned potential took the relaxation's first steps, and DFT finished it.", "The formation energy is relative to Ni's fitted energy, bcc Ta, rhombohedral Sb and O₂'s fitted energy."]}, "run_times": {"this_property": ["r²SCAN+U single point, 19 runs: from 7 s (18 atoms, 75 k-points, light settings) to 1.9 min (18 atoms, 192 k-points, spin-polarised) on 4 vCPUs, summing to 7.8 min.", "r²SCAN+U single point, 10 runs (spin-polarised): from 9 s (36 atoms, 32 k-points, light settings) to 7.1 min (72 atoms, 4×4×4 k-mesh) on 16 vCPUs (AMD EPYC), summing to 10 min.", "r²SCAN+U single point (36 atoms, 96 k-points, spin-polarised): 4 s on one H100 GPU.", "r²SCAN+U relaxation, 2 runs (18 atoms, spin-polarised): 14 s (36 k-points, 2 steps) and 24 s (75 k-points, 5 steps) on 4 vCPUs.", "r²SCAN+U relaxation, 5 runs (spin-polarised): from 11 s (18 atoms, 75 k-points, 6 steps) to 5.0 min (72 atoms, 3×3×3 k-mesh, 6 steps) on 16 vCPUs (AMD EPYC), summing to 6.5 min.", "r²SCAN+U single point with band energies, 2 runs (36 atoms, 96 k-points, spin-polarised): 5 s (bands at 15 k-points) and 6 s (bands at 54 k-points) on one H100 GPU.", "r²SCAN+U single point with band energies, 5 runs (spin-polarised): from 29 s (36 atoms, 24 k-points, bands at 13 k-points) to 7.7 min (72 atoms, 4×4×4 k-mesh, bands at 68 k-points) on 16 vCPUs (AMD EPYC), summing to 17 min.", "r²SCAN+U+SOC single point with band energies (36 atoms, 24 k-points, bands at 13 k-points): 19 s on one H100 GPU.", "The learned potential PET-OMat, first guess at the structure, which DFT may not use (18 atoms): 8 s on 4 vCPUs (AMD EPYC).", "The learned potential PET-OMat, relaxations of the shaken end members, with the choice of their supercell (72 atoms): 32 s on 4 vCPUs (Intel Xeon).", "icet and the learned potential PET-OMat, search for a special quasirandom structure, and its relaxation to start DFT from (72 atoms): 28 s on 4 vCPUs (Intel Xeon).", "HSE06 single point with band energies (72 atoms, 8 k-points, bands at 2 k-points, spin-polarised): 5.2 min on 32 vCPUs (AMD EPYC).", "Together these used 12 vCPU-hours and 34 s of an H100.", "Of these, the runs added for a random alloy's supercell (methods run: r²SCAN+U, a learned potential, HSE06) used 12 vCPU-hours and 15 s of an H100.", "A calculation may also rest on runs that weren't added for it.", "Its runs, timed or not, include those on its pure end members."]}}